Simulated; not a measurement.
{"formula": "AgSn2As3", "space_group": "Cc", "property": "Seebeck coefficient against doping and temperature", "of": {"carriers": "electrons"}, "method": {"name": "Boltzmann equation at a constant relaxation time, on r²SCAN's bands with spin–orbit coupling and without rVV10", "program": "The DFT code and BoltzTraP2 26.3.1", "known_error": "In our tests on six undoped semimetals at 300 K, it had the wrong sign in four, and missed the measured coefficients by 9 to 177 μV/K. In our tests on 18 doped crystals with gaps under 1 eV in r²SCAN, it missed 76 measured coefficients by 24 μV/K in the median, and nine in ten by under 100."}, "notes": ["BoltzTraP2 interpolated the bands from 696 k-points that symmetry leaves distinct, and misses further points near the edges by about 5 meV.", "Each mass is that of one parabolic band with as many electrons and the same conductivity or Seebeck coefficient. Those are of the electrons alone, and count the undoped crystal's own among them.", "The values without an axis are for grains of all orientations side by side. In so low a symmetry the axes are the conductivity's principal ones, which are found anew at each doping and temperature.", "While one sign of carrier conducts, the coefficient depends on how the relaxation time changes with energy, and not on its length. The second set of values has scattering in proportion to the density of states, which in doped crystals missed measurements by more, nearly always falling short, and sometimes had the wrong sign. Among undoped semimetals it had the measured sign in CoSi, NbP, NbAs and TaAs, but on r²SCAN's bands not in Fe₂VAl.", "Doping only moves the Fermi level in the static crystal's bands, which is crude at 10²¹ per cm³. Phonon drag and polarons are left out, and whether the crystal can be so doped or so heated isn't calculated."], "caution": "Some of these results are doubtful; see the notes after them.", "values": {"net_doping_per_cm3": [1e+18, 1e+19, 1e+20, 1e+21], "seebeck_coefficient_microvolt_per_K": {"300 K": [10, -36, -72, -25], "600 K": [-29, -49, -117, -50], "900 K": [-52, -62, -121, -72]}, "seebeck_coefficient_with_scattering_by_density_of_states_microvolt_per_K": {"300 K": [-35, -40, -13, -1], "600 K": [-44, -45, -38, -4], "900 K": [-49, -49, -49, -10]}, "seebeck_coefficient_by_axis_microvolt_per_K": {"best conducting": {"300 K": [52, -4, -74, -24], "600 K": [14, -10, -114, -47], "900 K": [-13, -25, -105, -69]}, "second": {"300 K": [-73, -87, -72, -20], "600 K": [-103, -113, -121, -43], "900 K": [-108, -113, -135, -64]}, "third": {"300 K": [-9, -46, -68, -32], "600 K": [-54, -70, -119, -62], "900 K": [-85, -93, -139, -87]}}, "conductivity_over_relaxation_time_1e18_per_ohm_m_s": {"300 K": [3.3, 3.5, 14, 89], "600 K": [6.8, 7.0, 14, 86], "900 K": [12, 12, 16, 82]}, "conductivity_over_relaxation_time_by_axis_1e18_per_ohm_m_s": {"best conducting": {"300 K": [5.5, 5.2, 20, 120], "600 K": [11, 11, 20, 120], "900 K": [19, 19, 24, 120]}, "second": {"300 K": [2.3, 2.8, 13, 78], "600 K": [5.0, 5.4, 13, 75], "900 K": [9.0, 9.3, 14, 71]}, "third": {"300 K": [2.2, 2.3, 8.6, 65], "600 K": [4.1, 4.2, 8.7, 64], "900 K": [6.8, 7.0, 10, 62]}}, "undoped_seebeck_coefficient_microvolt_per_K": {"300 K": 15, "600 K": -26, "900 K": -51}, "undoped_seebeck_coefficient_with_scattering_by_density_of_states_microvolt_per_K": {"300 K": -35, "600 K": -43, "900 K": -49}, "undoped_seebeck_coefficient_by_axis_microvolt_per_K": {"best conducting": {"300 K": 58, "600 K": 16, "900 K": -12}, "second": {"300 K": -70, "600 K": -102, "900 K": -107}, "third": {"300 K": -5, "600 K": -52, "900 K": -84}}, "undoped_conductivity_over_relaxation_time_1e18_per_ohm_m_s": {"300 K": 3.3, "600 K": 6.8, "900 K": 12}, "undoped_conductivity_over_relaxation_time_by_axis_1e18_per_ohm_m_s": {"best conducting": {"300 K": 5.6, "600 K": 11, "900 K": 19}, "second": {"300 K": 2.3, "600 K": 5.0, "900 K": 9.0}, "third": {"300 K": 2.2, "600 K": 4.1, "900 K": 6.8}}, "undoped_carriers_of_each_sign_per_cm3": {"300 K": 1e+19, "600 K": 2.8e+19, "900 K": 5.9e+19}, "fermi_level_above_the_conduction_band_bottom_eV": {"300 K": [0.06, 0.08, 0.21, 0.53], "600 K": [0.08, 0.09, 0.19, 0.52], "900 K": [0.09, 0.09, 0.17, 0.5]}, "conductivity_mass_in_electron_masses": {"300 K": [0.17, 0.17, 0.21, 0.32], "600 K": [0.2, 0.2, 0.22, 0.33], "900 K": [0.23, 0.23, 0.24, 0.34]}, "seebeck_mass_in_electron_masses": {"300 K": [0.31, 0.34, 0.54, 0.83], "600 K": [0.46, 0.47, 0.57, 0.84], "900 K": [0.58, 0.58, 0.63, 0.83]}, "highest_power_factor_over_relaxation_time_1e10_W_per_m_K2_s": {"300 K": 7.7, "600 K": 26, "900 K": 48}, "doping_at_that_power_factor_per_cm3": {"300 K": 2e+20, "600 K": 3e+20, "900 K": 5e+20}, "seebeck_coefficient_at_that_power_factor_microvolt_per_K": {"300 K": -61, "600 K": -84, "900 K": -99}, "with_a_coefficient_of_at_least_100_microvolt_per_K": {"highest_power_factor_over_relaxation_time_1e10_W_per_m_K2_s": {"600 K": 25, "900 K": 48}, "doping_at_that_power_factor_per_cm3": {"600 K": 2e+20, "900 K": 5e+20}, "seebeck_coefficient_at_that_power_factor_microvolt_per_K": {"600 K": -100, "900 K": -100}}, "overlap_of_these_bands_eV": 0.08}, "structure": {"cell": {"a": 7.339, "b": 12.838, "c": 7.367, "beta": 108.92}, "sites": [["Ag", "4a", 0, 0.0843, 0], ["Sn", "4a", 0.0038, 0.2504, 0.5107], ["Sn", "4a", 0.0266, 0.4182, 0.0127], ["As", "4a", 0.3725, 0.0805, 0.1322], ["As", "4a", 0.3875, 0.2508, 0.6284], ["As", "4a", 0.3979, 0.4194, 0.1369]], "relaxed_in": "r²SCAN+rVV10", "starting_structure": "a calculated one from the Alexandria database"}, "ground_state": {"method": "r²SCAN+rVV10", "program": "dft", "energy_above_hull_meV_per_atom": 39, "magnetic_order": "none"}, "notes_on_the_results": {"notes": ["The undoped crystal's own electrons and holes change the coefficient by 10 μV/K or more up to 10¹⁹ per cm³ at 300 K, up to 10²⁰ at 600 K and up to 10²⁰ at 900 K, and the second set's often at heavier doping and lower temperature too. Those values, of which some even have their sign reversed, hang on the overlap, and on giving electrons and holes the same relaxation time. r²SCAN can close a real gap. HSE06 gives these bands a gap of 0.04 eV.", "The bands have an overlap of 0.08 eV, against a gap or overlap of under 0.05 eV without spin–orbit coupling. A narrow gap or an overlap can change much with the method, and these results with it.", "Within 0.3 eV of their bottom, the conduction bands have minima at a point near k = (0.35, 0.98, −0.33) (2 valleys), at a point near k = (0, 0.13, 0) (2 valleys, with one spin, 0.08 eV higher) and at the zone-boundary point k = (0, 1, 0) (one valley, 0.22 eV higher). Here k is in the reciprocal axes of the conventional cell. Valleys with a barrier of under 15 meV between them count as one. Where the coupling parts the spins, a valley that is named for a point may lie beside it.", "If the real crystal has a gap, even HSE06 may leave it too narrow or closed, since the structure was relaxed without one, which can move the bonds that set it.", "The undoped values hang on the overlap, and the coefficient above all on the assumption that electrons and holes have the same relaxation time. At 300 K the two sets disagree even in its sign, so the bands alone don't settle it.", "The highest power factor is sought among the dopings of 10¹⁷ to 10²¹ per cm³ that give the coefficient the carriers' own sign, and leave the Fermi level within 0.5 eV of the overlap. At 300, 600 and 900 K its coefficient is under 100 μV/K in size, so the carriers' own conduction of heat would leave a poor thermoelectric.", "The remaining notes are on the crystal's structure and ground state.", "The ground state's bands, in r²SCAN+rVV10, touch or overlap only slightly, and that functional can close a real gap."]}, "run_times": {"this_property": ["r²SCAN single point (12 atoms, 3×3×3 k-mesh): 12 s on 4 vCPUs (AMD EPYC).", "r²SCAN single point (12 atoms, 288 k-points): 59 s on 16 vCPUs (Intel Xeon).", "r²SCAN single point with band energies, 2 runs (12 atoms, 135 k-points): 19 s (bands at 46 k-points) and 65 s (bands at 211 k-points) on 16 vCPUs.", "r²SCAN+SOC single point with band energies, 6 runs (12 atoms, 192 k-points): from 6.7 min (bands at 39 k-points) to 12 min (bands at 159 k-points) on 16 vCPUs, summing to 60 min.", "BoltzTraP2, band interpolation and Boltzmann transport (12 atoms, 16 bands, 696 irreducible k-points): 28 s on 4 vCPUs (Intel Xeon).", "BoltzTraP2, band interpolation and search for valleys (12 atoms, 16 bands, 696 irreducible k-points): 24 s on 4 vCPUs (Intel Xeon).", "Together these used 17 vCPU-hours."]}}